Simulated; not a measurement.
{"formula": "PHF4", "space_group": "P2_1/c", "property": "refractive index and optical absorption", "method": {"name": "r²SCAN+rVV10 by independent particles, moved to HSE06's gap, without excitons, local fields, phonons or spin–orbit coupling", "program": "dft", "known_error": "In our tests on three crystals of molecules or rare-gas atoms the refractive index was 6 to 9% too high, partly because their relaxed cells are denser than the measured ones."}, "notes": ["The onsets rest on HSE06's gap, which is too narrow in such crystals, and leave out excitons, which lower a real edge and so take back much of that error, or reverse it. In our two tests, that gap lay 0.3 and 0.4 eV above the measured edge of absorption.", "Coordinates of k are in the reciprocal axes of the conventional cell.", "The remaining notes are on the crystal's structure and ground state.", "In a crystal of molecules, the gap in r²SCAN+rVV10 was typically 35 to 45% narrower than by G₀W₀ in our tests."], "structure": {"cell": {"a": 4.447, "b": 7.814, "c": 9.224, "beta": 118.21}, "sites": [["P", "4e", 0.1872, 0.2138, 0.1779], ["H", "4e", 0.3373, 0.1082, 0.1104], ["F", "4e", 0.0557, 0.6399, 0.921], ["F", "4e", 0.1312, 0.5824, 0.383], ["F", "4e", 0.2457, 0.1972, 0.3565], ["F", "4e", 0.5113, 0.1584, 0.7405]], "relaxed_in": "r²SCAN+rVV10", "starting_structure": "a calculated one from the Materials Project"}, "values": {"refractive_index_at_long_wavelengths": 1.4, "electronic_permittivity": 1.95, "refractive_index_at_589_nm": 1.4, "refractive_index_at_589_nm_by_polarisation": {"at 4° from c": 1.39, "along b": 1.4, "nearly perpendicular to the bc plane": 1.41}, "birefringence_at_long_wavelengths": 0.012, "birefringence_at_589_nm": 0.012, "abbe_number": 110, "onset_of_direct_absorption_at_1_per_μm_eV": 9.63, "onset_above_band_gap_eV": 0.07, "onset_of_direct_absorption_at_10_per_μm_eV": 9.9, "direct_absorption_at_589_nm_per_μm": 0, "efficiency_of_an_ideal_solar_cell_0.5_μm_thick_by_direct_absorption_percent": 0.0}, "ground_state": {"method": "r²SCAN+rVV10", "program": "dft", "energy_above_hull_meV_per_atom": 24, "magnetic_order": "none"}, "notes_on_the_results": {"notes": ["Every transition is moved up by 1.34 eV, which makes the least direct gap 9.59 eV, as in HSE06. The band gap in HSE06 is 9.56 eV, and without phonons nothing is absorbed between the two.", "The transition across r²SCAN+rVV10's least direct gap, at the zone-boundary point k = (0.5, 0, 0), is forbidden or nearly so: its Kane energy 2|p|²/m is under 0.01 eV. The first transition at that point whose mean Kane energy is 1 eV or more lies 0.51 eV higher.", "Some polarisation reaches 1 per μm at 9.60 eV, and at 9.89 eV all of them do, a spread of 0.29 eV. The first polarisation lies at 15° from c and the last at 12° from a, 89° apart.", "Up to 17 eV, the mean ε₂, smoothed by 0.1 eV, has peaks of 1.1 at 10.9 eV, 1.7 at 13.2 eV, 1.6 at 14.0 eV and 2.0 at 16.0 eV."]}, "run_times": {"this_property": ["HSE06 single point with band energies (24 atoms, 20 k-points, bands at 7 k-points): 12 s on 16 vCPUs (AMD EPYC).", "r²SCAN+rVV10 single point with independent-particle optics (24 atoms, 60 k-points, 30-point k-mesh for the optics, 146 bands, k·p interpolation between the k-points): 25 s on 16 vCPUs (AMD EPYC).", "r²SCAN+rVV10 single point with independent-particle optics (24 atoms, 60 k-points, 1 k-point for the optics, 53 empty bands): 25 s on 16 vCPUs (Intel Xeon).", "Together these used 17 vCPU-minutes."]}}